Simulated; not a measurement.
{"title": "On NiCl₂(10-14), one Ni atom takes 1 Me₂amd in exchange for the surface's halide", "sort": "ligand exchange", "process": "A model of a step in thermal atomic layer etching. Materials and reagents are varied systematically, so this pair needn't be a known or workable etch.", "surface": "NiCl₂(10-14). The reacting atom is one of the top Ni atoms, chosen for its low coordination. It starts with 5 Cl as neighbours, of which no Cl is terminal.", "notation": "Each energy is that of its equation's right side less the left, so it's negative where energy is released. What isn't in square brackets is a gas. Me₂amd is N,N'-dimethylacetamidinate.", "series": [{"series": "On chlorides, heavier halides and chlorinated surfaces, a metal atom takes 1 Me₂amd in exchange for the surface's halide", "what_changes": "the surface", "here": "NiCl₂(10-14)"}, {"series": "On the (10-14) face of a dichloride of the CdCl₂ type, a metal atom takes 1 Me₂amd in exchange for the surface's halide", "what_changes": "the compound", "here": "NiCl₂"}, {"series": "On NiCl₂(10-14), one Ni atom takes 1 of an anionic ligand in exchange for the surface's halide", "what_changes": "the ligand", "here": "Me₂amd"}, {"series": "On NiCl₂(10-14), one Ni atom takes one Me₂amd after another", "what_changes": "their number", "here": 1}], "method": {"slab": "The slab was cut from the crystal, at r²SCAN+rVV10's lattice, as a stoichiometric and nonpolar one whose ending the learned potential PET-MAD chose. Both its sides were relaxed in r²SCAN+rVV10 before its lowest atoms were held. Its ions start in high spin, all parallel. The searches for lower electronic states keep that order, and no Hubbard U is used. For this record DFT relaxed all but the 18 held atoms of the slab's 72 (Ni₂₄Cl₄₈), in a periodic cell of 12.48 by 12.48 Å at 112° (1.44 nm²) that is 27.5 Å high.", "dft": "Plane-wave PAW DFT in our DFT code, with a cutoff of 570 eV (around which the plane waves fade out), the Γ point alone, Gaussian smearing of 0.02 eV and a dipole correction. Each gas is one molecule in a box, at the same cutoff. Structures were converged on r²SCAN+rVV10's own forces, to 0.03 eV/Å unless a doubt says otherwise, by our optimiser, in which a learned potential only chooses the next point. Each energy is then a single point with a search for lower electronic states, magnetic ones included. The values in HSE06-D3(BJ), rev-vdW-DF2, RPBE and ωB97M-V are such single points on r²SCAN+rVV10's structures, and not those methods' own minima or saddles. RPBE has no dispersion term, so can put a state that dispersion binds, as it does a large adsorbed molecule, far too high.", "search": "Each changed surface was searched with the potential PET-MAD-S 1.6, learned from r²SCAN without spin, with D3(BJ) added, in 288 to 480 relaxations from random starts, short hot dynamics, ligands placed anew and hops of anions. That potential was shown Mg in place of Ni, and Zn for the reacting atom, and in a second search Ni itself there, for low spin. The lowest forms were then annealed and ranked again by a second learned potential, for further starts. Only forms in which every ligand is whole and bonded to the reacting atom, and no other metal atom has moved by over 1.6 Å, were counted. Those counts include a deeper search, from new starts and with more moves of anions, for the surface without its Ni atom and 2 Cl. The vacancy was also searched without the limit on moves, which gained 0.1 eV at most. Molecules' shapes and spins were searched with the learned potential OrbMol-v2. DFT relaxed the lowest one or few of each, and its own lowest is given. A lower form may exist.", "crystal": "The bulk crystal is NiCl₂ in the space group R-3m, relaxed in r²SCAN+rVV10, with a 7×7×7 mesh of k-points. It starts as a ferromagnet, and its largest moment in μB ends at 1.7 in HSE06-D3(BJ), 1.5 in RPBE, 1.4 in rev-vdW-DF2, 1.6 in r²SCAN+rVV10 and 1.7 in ωB97M-V."}, "known_errors": ["This sort missed our check against the temperatures at which chlorosilanes and TiCl₄ begin to etch fluoride powders, which tests only an order. Over 17 cases, the energy of an atom's whole removal from one flat face in r²SCAN+rVV10 put 28 of 38 like pairs (74%) in the measured order, where the mark was 75% and chance gives 50%. Those cases rest on seven slabs, and no other ligand or sort of surface was tested.", "A search with twice the effort and another seed led DFT to a form of one of the changed surfaces over 0.1 eV lower in 11 of 46 repeated cases (by up to 1.33 eV). Those repeats were made without any deeper search. On halides, slabs with 1.5 to 2.1 times the atoms changed 12 cases' energies by 0.076 eV on average (2.1% of their mean size), and by at most 0.22. VASP, on the same structures and where it found the same total moments, changed 26 cases' energies by 0.035 eV on average (1.3% of their mean size), and by at most 0.18. A finer k-mesh changed 24 cases' energies by 0.007 eV on average (0.2% of their mean size), and by at most 0.08.", "With two or more ligands on the atom, one search alone can miss a far lower form. ", "Molecules and crystals passed our check of the changes between like cases, against measured or tabulated enthalpies, which include the vibrations that these energies lack. r²SCAN+rVV10's mean errors, with their shares of the enthalpies' mean size, were 0.17 eV (5%) for 19 sublimations of halides, 0.10 eV (9%) for 13 gaseous dimers and adducts, 0.31 eV (33%) for 9 gas reactions that each exchange two to four F for Cl (half of it from InF₃ alone) and 0.33 eV (35%) for 4 reactions that form gaseous acetylacetonates. In the first two groups its values mostly lie above the enthalpies. On r²SCAN+rVV10's structures the four shares were 4, 8, 50 and 52% in HSE06-D3(BJ); 11, 10, 39 and 46% in rev-vdW-DF2; 43, 42, 41 and 53% in RPBE; 4, 5, 35 and 24% in ωB97M-V.", "Energies are electronic ones, extrapolated to no smearing, with no zero-point, thermal or entropy terms and no spin–orbit coupling. They hold for this slab and coverage, and the slab's size wasn't varied for this case.", "These are differences between minima. No barrier was calculated, nor any decomposition of the ligands, and each gas is the one written molecule, though some would condense or form larger ones."], "values": [{"quantity": "energy to take up the last ligand from its acid", "definition": "[the starting surface] + H(Me₂amd) → [the surface with 1 Me₂amd on its Ni atom and 1 Cl fewer] + HCl", "eV": {"r²SCAN+rVV10": 0.05, "HSE06-D3(BJ)": 0.15, "rev-vdW-DF2": -0.01, "RPBE": 0.66}, "agreement": "The 3 methods with dispersion lie on both sides of zero, and span 0.16 eV. RPBE, without dispersion, has the same sign as r²SCAN+rVV10."}, {"quantity": "energy for the atom to leave with its ligands", "definition": "[the surface with 1 Me₂amd on its Ni atom and 1 Cl fewer] → [the surface without its Ni atom and 2 Cl] + NiCl(Me₂amd)", "eV": {"r²SCAN+rVV10": 3.43, "HSE06-D3(BJ)": 3.26, "rev-vdW-DF2": 2.85, "RPBE": 0.96}, "agreement": "The 3 methods with dispersion agree on the sign, and span 0.58 eV, or 17% of r²SCAN+rVV10's value. RPBE, without dispersion, has the same sign as r²SCAN+rVV10."}, {"quantity": "energy for the atom to leave as its plain halide", "definition": "[the starting surface] → [the surface without its Ni atom and 2 Cl] + NiCl₂", "eV": {"r²SCAN+rVV10": 3.42, "HSE06-D3(BJ)": 3.31, "rev-vdW-DF2": 2.75, "RPBE": 1.39, "ωB97M-V": 3.47}, "agreement": "The 4 methods with dispersion agree on the sign, and span 0.72 eV, or 21% of r²SCAN+rVV10's value. RPBE, without dispersion, has the same sign as r²SCAN+rVV10."}, {"quantity": "energy of the whole removal from this site", "definition": "[the starting surface] + H(Me₂amd) → [the surface without its Ni atom and 2 Cl] + NiCl(Me₂amd) + HCl", "eV": {"r²SCAN+rVV10": 3.48, "HSE06-D3(BJ)": 3.41, "rev-vdW-DF2": 2.84, "RPBE": 1.62, "ωB97M-V": 3.58}, "agreement": "The 4 methods with dispersion agree on the sign, and span 0.74 eV, or 21% of r²SCAN+rVV10's value. RPBE, without dispersion, has the same sign as r²SCAN+rVV10."}, {"quantity": "energy of the whole removal from the bulk crystal", "definition": "[one Ni atom's share of the bulk crystal] + H(Me₂amd) → NiCl(Me₂amd) + HCl", "eV": {"r²SCAN+rVV10": 2.67, "HSE06-D3(BJ)": 2.66, "rev-vdW-DF2": 2.12, "RPBE": 1.12, "ωB97M-V": 2.74}, "agreement": "The 4 methods with dispersion agree on the sign, and span 0.62 eV, or 23% of r²SCAN+rVV10's value. RPBE, without dispersion, has the same sign as r²SCAN+rVV10."}], "notes": ["In rev-vdW-DF2 a slab has next to no gap where r²SCAN+rVV10 gives it one, so those values are less sure."], "states": {"about": "All of these are r²SCAN+rVV10's, unless a key names another method. An atom's number is its place in the cell, and a bonded neighbour is any atom within about 1.3 times the sum of the covalent radii. Atoms' moments are Hirshfeld's. A slab's gap and edges are those of the whole thin slab at its k-points, surface states and underside included, so they aren't the material's own. Where a molecule has no bound empty level, its LUMO is a state of its box. The dipole is the whole cell's, and is positive where its positive end is on top. Numbers differ from state to state. Positions are those of the reacting atom, its ligands and their bonded neighbours, or of the atoms around a vacancy, with the vacuum along +z.", "each": [{"state": "the starting surface", "formula": "Ni₂₄Cl₄₈", "bonded_neighbours_Å": {"Ni23": "Cl61 2.30, Cl66 2.30, Cl48 2.32, Cl58 2.41, Cl57 2.41"}, "bonds_that_tie_it_to_the_surface_Å": {"Ni23": [2.3, 2.3, 2.32, 2.41, 2.41]}, "bader_charges_e": {"Ni23": 1.11}, "moments_muB": {"cell": 48.0, "Ni23": 1.62, "sizes on the other Ni": "1.59 to 1.62"}, "gap_eV": {"r²SCAN+rVV10": 1.77, "HSE06-D3(BJ)": 3.66}, "band_edges_from_the_vacuum_eV": {"r²SCAN+rVV10": {"highest_filled": -6.74, "lowest_empty": -4.97}, "HSE06-D3(BJ)": {"highest_filled": -7.54, "lowest_empty": -3.88}}, "dipole_e_Å": 0.0, "positions_Å": "Ni23 9.66 1.98 13.49; Cl48 9.74 2.10 11.17; Cl57 9.17 4.34 13.56; Cl58 12.03 2.41 13.56; Cl61 10.26 -0.20 13.86; Cl66 7.41 1.73 13.87"}, {"state": "the surface with 1 Me₂amd on its Ni atom and 1 Cl fewer", "formula": "Ni₂₄C₄H₉N₂Cl₄₇", "other_starts_relaxed_by_dft_lie_higher_by_eV": [0.0, 0.0, 0.0, 0.0, 0.0, 0.0], "bonded_neighbours_Å": {"Ni23": "N76 2.02, N72 2.08, Cl65 2.41, Cl48 2.44, Cl57 2.44, Cl58 2.45"}, "bonds_that_tie_it_to_the_surface_Å": {"Ni23": [2.41, 2.44, 2.44, 2.45]}, "ligands'_bonds_to_metal_atoms_Å": ["Me₂amd: N72–Ni23 2.08, N72–Ni24 2.03, N76–Ni23 2.02"], "rise_from_its_starting_place_Å": 0.32, "bader_charges_e": {"Ni23": 1.12, "N72": -1.17, "N76": -1.29, "sum over the ligands": -0.37}, "moments_muB": {"cell": 48.0, "Ni23": 1.58, "sizes on the other Ni": "1.59 to 1.62"}, "gap_eV": {"r²SCAN+rVV10": 1.03, "HSE06-D3(BJ)": 2.89}, "band_edges_from_the_vacuum_eV": {"r²SCAN+rVV10": {"highest_filled": -5.24, "lowest_empty": -4.21}, "HSE06-D3(BJ)": {"highest_filled": -6.05, "lowest_empty": -3.16}}, "dipole_e_Å": 0.7, "positions_Å": "Ni23 9.91 2.22 13.80; Ni24 12.62 0.35 13.69; Cl48 9.82 2.17 11.37; Cl57 9.20 4.55 13.61; Cl58 12.31 2.71 13.57; Cl65 7.55 1.83 14.00; N72 10.67 0.34 14.26; C73 9.97 -0.90 13.91; C74 10.58 0.68 15.62; C75 10.78 -0.34 16.69; N76 10.27 1.92 15.76; C77 10.16 2.64 17.00; H78 10.03 -1.02 12.83; H79 10.41 -1.79 14.37; H80 8.92 -0.83 14.19; H81 9.87 -0.92 16.81; H82 11.03 0.11 17.65; H83 11.57 -1.04 16.40; H84 10.43 2.06 17.88; H85 10.79 3.53 16.95; H86 9.12 2.98 17.12"}, {"state": "H(Me₂amd)", "formula": "C₄H₁₀N₂", "other_starts_relaxed_by_dft_lie_higher_by_eV": [0.05], "bonded_neighbours_Å": {"H1": "N2 1.00"}, "bader_charges_e": {"H1": 0.39, "N6": -1.24}}, {"state": "HCl", "formula": "HCl", "bonded_neighbours_Å": {"H1": "Cl2 1.28"}, "bader_charges_e": {"H1": 0.29, "Cl2": -0.29}}, {"state": "the surface without its Ni atom and 2 Cl", "formula": "Ni₂₃Cl₄₆", "other_starts_relaxed_by_dft_lie_higher_by_eV": [0.0, 1.11], "bonded_neighbours_Å": {"Cl47": "Ni19 2.32, Ni16 2.32", "Cl57": "Ni23 2.20, Ni19 2.41", "Cl56": "Ni22 2.20, Ni16 2.41", "Ni23": "Cl57 2.20, Cl59 2.24, Cl60 2.29, Cl58 2.30", "Ni22": "Cl56 2.20, Cl63 2.24, Cl54 2.29, Cl45 2.29", "Cl59": "Ni23 2.24, Ni17 2.34", "Ni21": "Cl52 2.36, Cl53 2.37, Cl55 2.38, Cl58 2.40, Cl33 2.40, Cl60 2.44", "Ni17": "Cl61 2.29, Cl33 2.32, Cl59 2.34, Cl48 2.39, Cl60 2.41"}, "moments_muB": {"cell": 46.0, "sizes on the other Ni": "1.59 to 1.64"}, "gap_eV": {"r²SCAN+rVV10": 1.41, "HSE06-D3(BJ)": 3.27}, "dipole_e_Å": 0.2, "positions_Å": "Ni17 15.47 -1.84 13.50; Ni21 15.00 0.59 11.11; Ni22 6.77 4.25 13.47; Ni23 12.85 0.17 13.47; Cl47 9.73 2.09 11.12; Cl56 8.97 4.28 13.61; Cl57 12.05 2.21 13.61; Cl59 13.18 -2.00 13.97"}, {"state": "NiCl(Me₂amd)", "formula": "NiC₄H₉N₂Cl", "other_starts_relaxed_by_dft_lie_higher_by_eV": [0.41], "bonded_neighbours_Å": {"Ni1": "N3 1.88, N7 2.02, Cl2 2.09"}, "bader_charges_e": {"Ni1": 1.01, "Cl2": -0.63, "N3": -1.23, "N7": -1.28}, "moments_muB": {"molecule": 2.0, "Ni1": 1.53, "N7": 0.14, "N3": 0.13, "Cl2": 0.13}, "homo_lumo_gap_eV": {"r²SCAN+rVV10": 1.52, "HSE06-D3(BJ)": 3.02}, "positions_Å": "Ni1 10.25 9.77 8.75; Cl2 11.93 10.88 9.30; N3 9.05 8.39 8.31; C4 8.91 6.97 8.15; C5 8.03 9.25 8.06; C6 6.68 8.81 7.62; N7 8.42 10.48 8.27; C8 7.60 11.65 8.10; H9 9.85 6.49 8.40; H10 8.66 6.69 7.12; H11 8.13 6.56 8.80; H12 6.24 8.14 8.37; H13 6.01 9.65 7.47; H14 6.75 8.24 6.69; H15 6.74 11.65 8.79; H16 7.22 11.74 7.08; H17 8.20 12.53 8.32"}, {"state": "NiCl₂", "formula": "NiCl₂", "bonded_neighbours_Å": {"Ni1": "Cl3 2.04, Cl2 2.04"}, "bader_charges_e": {"Ni1": 0.99, "Cl3": -0.49}, "moments_muB": {"molecule": 2.0, "Ni1": 1.55, "Cl2": 0.22, "Cl3": 0.22}}]}, "run_times": ["r²SCAN+rVV10 relaxation in our DFT code, with the learned potential PET-MAD choosing the steps, 15 runs (69 to 86 atoms): 149 to 750 s each on 16 vCPUs (AMD EPYC, Intel Xeon).", "r²SCAN+rVV10 single point in our DFT code, with a search for lower electronic states, 15 runs (69 to 86 atoms): 85 to 321 s each on 16 vCPUs (AMD EPYC).", "search for low forms with the learned potential PET-MAD and D3(BJ), 4 runs (69 to 86 atoms): 716 to 1,323 s each on 16 vCPUs (AMD EPYC, Intel Xeon).", "search for low forms with the learned potential PET-MAD and D3(BJ), 3 runs (69 to 72 atoms): 618 to 865 s each on 32 vCPUs (AMD EPYC, Intel Xeon).", "rev-vdW-DF2 single point in our DFT code, with a search for lower electronic states, 4 runs (69 to 86 atoms): 80 to 125 s each on 16 vCPUs (AMD EPYC).", "RPBE single point in our DFT code, with a search for lower electronic states, 4 runs (69 to 86 atoms): 42 to 82 s each on 16 vCPUs (AMD EPYC).", "HSE06-D3(BJ) single point in our DFT code, with a search for lower electronic states, 4 runs (69 to 86 atoms): 21 to 26 s each on one H200.", "ωB97M-V single point in our DFT code, with a search for lower electronic states, 3 runs (69 to 72 atoms): 49 to 63 s each on one H200.", "anneals by molecular dynamics, and relaxations with a learned potential, and not DFT, 3 runs (69 to 86 atoms): 103 to 121 s each on one shared H100.", "search for a molecule's low forms with the learned potential OrbMol-v2, 4 runs (2 to 17 atoms): 9 to 100 s each on 8 vCPUs (AMD EPYC, Intel Xeon).", "r²SCAN+rVV10 relaxation of a molecule in our DFT code, with the learned potential OrbMol-v2 choosing the steps, 6 runs (2 to 17 atoms): 13 to 298 s each on 16 vCPUs (AMD EPYC, Intel Xeon).", "r²SCAN+rVV10 single point of a molecule in our DFT code, with a search for lower electronic states, 5 runs (2 to 17 atoms): 37 to 327 s each on 8 vCPUs (AMD EPYC).", "rev-vdW-DF2 single point of a molecule in our DFT code, with a search for lower electronic states, 3 runs (2 to 16 atoms): 21 to 54 s each on 8 vCPUs (AMD EPYC).", "RPBE single point of a molecule in our DFT code, with a search for lower electronic states, 3 runs (2 to 16 atoms): 9 to 29 s each on 8 vCPUs (AMD EPYC).", "HSE06-D3(BJ) single point of a molecule in our DFT code, with a search for lower electronic states (16 atoms): 27 s on 16 vCPUs (AMD EPYC).", "ωB97M-V single point of a molecule in our DFT code, with a search for lower electronic states (16 atoms): 129 s on 16 vCPUs (AMD EPYC).", "HSE06-D3(BJ) single point of a molecule in our DFT code, with a search for lower electronic states (2 atoms): 17 s on 8 vCPUs (AMD EPYC).", "ωB97M-V single point of a molecule in our DFT code, with a search for lower electronic states (2 atoms): 60 s on 8 vCPUs (AMD EPYC).", "r²SCAN+rVV10 single point of a molecule in our DFT code, with a search for lower electronic states (17 atoms): 127 s on 16 vCPUs (AMD EPYC).", "rev-vdW-DF2 single point of a molecule in our DFT code, with a search for lower electronic states (17 atoms): 37 s on 16 vCPUs (AMD EPYC).", "RPBE single point of a molecule in our DFT code, with a search for lower electronic states (17 atoms): 23 s on 16 vCPUs (AMD EPYC).", "HSE06-D3(BJ) single point of a molecule in our DFT code, with a search for lower electronic states, 2 runs (3 to 17 atoms): 13 to 14 s each on one H200.", "ωB97M-V single point of a molecule in our DFT code, with a search for lower electronic states, 2 runs (3 to 17 atoms): 22 to 35 s each on one H200.", "r²SCAN+rVV10 single point of the bulk crystal in our DFT code, with a search for lower electronic states (3 atoms): 4 s on 16 vCPUs (AMD EPYC).", "rev-vdW-DF2 single point of the bulk crystal in our DFT code, with a search for lower electronic states (3 atoms): 5 s on 16 vCPUs (AMD EPYC).", "RPBE single point of the bulk crystal in our DFT code, with a search for lower electronic states (3 atoms): 4 s on 16 vCPUs (AMD EPYC).", "HSE06-D3(BJ) single point of the bulk crystal in our DFT code, with a search for lower electronic states (3 atoms): 46 s on 16 vCPUs (AMD EPYC).", "ωB97M-V single point of the bulk crystal in our DFT code, with a search for lower electronic states (3 atoms): 14 s on one H200."]}